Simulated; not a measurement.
{"formula": "BiAlO3", "space_group": "R3c", "property": "point defect", "of": {"defect": "interstitial Al"}, "method": {"name": "r²SCAN supercell at one k-point, searched from several starting structures in PBEsol, corrected for its size, and set against HSE06's band edges", "program": "VASP 6.6.1, with our DFT code for the band edges and the permittivity, and pydefect 0.10.1 for the correction", "known_error": "This sort of defect wasn't checked systematically, but donors' levels deeper than 0.1 eV were 0.4 eV from measured ones on average, and anion vacancies' 0.6 eV; formation energies were 0.5 eV off for Schottky and Frenkel pairs, nearly all in halides, and a like calculation of neutral oxygen vacancies was 0.8 eV off."}, "notes": ["Charges from +3 to −1 were calculated, in a supercell of 80 atoms whose images lie 10.7 Å apart. There, at one mean-value k-point, away from Γ, VASP relaxed twelve defect structures with PBEsol, and then, with r²SCAN, the best at each charge that the defect held. A relaxation stops, often at its first step in the second functional, once it is predicted to gain under 4 meV more in the first or 8 meV in the second, and that gain is counted. One that runs out of steps may have up to 50 meV left. The size correction (after Kumagai and Oba) uses a static permittivity of 30 to 56 by axis.", "Each charge's spin was chosen in PBEsol, at a k-point that splits degenerate levels, so a higher one may be the true one. Only its likeliest places were calculated, so a lower one may have been missed. Only the nearest neighbours are listed, so longer bonds may be left out. In such a compound of Bi, HSE06's gap may be too wide as well as too narrow, and the levels' depths err with it. The edges' error also passes into the formation energies of charged states, and of those with a shallow or localised carrier.", "The remaining notes are on the crystal's structure and ground state.", "The measured crystal that matches it was made under high pressure, and may be only metastable at normal pressure.", "A real form can lie above another if it is made at high pressure or temperature. DFT can also misrank two forms, as r²SCAN puts rutile above anatase, and hcp Co above bcc.", "With spin–orbit coupling a gap in r²SCAN is usually too narrow, so it needn't be nearer the real one than the gap without."], "caution": "Some of these results are doubtful; see the notes after them.", "structure": {"cell": {"a": 5.373, "c": 13.358}, "sites": [["Bi", "6a", 0, 0, 0], ["Al", "6a", 0, 0, 0.2241], ["O", "18b", 0.1352, 0.3445, 0.295]], "relaxed_in": "r²SCAN", "starting_structure": "a measured one from the Crystallography Open Database"}, "values": {"host_band_gap_eV": 4.14, "stable_charges": [3, 2], "further_charges_may_be_stable": true, "transition_levels": [{"charges": "+3/+2", "above_valence_band_eV": null, "below_conduction_band_eV": null}], "formation_energy_with_fermi_level_at_valence_band_top_eV": {"+3": -2.37, "+2": null}, "formation_energy_with_fermi_level_in_mid_gap_eV": 3.84, "growth_for_these_energies": {"favours_the_defect": "most", "chemical_potentials_from_elements_at_0_K_eV": {"Al": -5.17}, "in_equilibrium_with": ["the phases into which the crystal would decompose, in its place", "elemental Bi", "solid Bi₂Al₄O₉ from the Materials Project"]}, "opposite_growth": {"chemical_potentials_from_elements_at_0_K_eV": {"Al": -6.72}, "in_equilibrium_with": ["the phases into which the crystal would decompose, in its place", "O₂ gas at 1000 K and 1 bar", "solid Bi₂O₃ from the Materials Project"], "adds_to_formation_energy_eV": 1.56}, "unpaired_electrons": {"+3": 0, "+2": 1}}, "ground_state": {"method": "r²SCAN", "program": "our DFT code", "energy_above_hull_meV_per_atom": 53, "magnetic_order": "none"}, "notes_on_the_results": {"notes": ["Aligned by the mean electrostatic potential, HSE06's valence-band top lies 0.67 eV below r²SCAN's, and its conduction-band bottom 0.06 eV above r²SCAN's, whose gap is 3.41 eV with the supercell's settings. These values leave out spin–orbit coupling, which narrows the ground state's gap by 0.43 eV. Unless it is said below, a deep level stays put while those edges move, so its depth changes by that edge's shift.", "The charges' crossing (+3/0) lies 3.58 eV above the valence-band top. It isn't known whether the defect can turn negative.", "At a charge of +3, it has 4 O at 1.78 to 1.83 Å, and one Bi atom has moved 0.9 Å away from it. At a charge of 0, with one unpaired electron and 49% of the atoms' spin on one Bi, it has 4 O at 1.82 to 1.87 Å, and one Bi atom has moved 1.3 Å away from it. At a charge of +2 the defect has the localised electron. 40% of its orbital is on one Bi, with 12% on one O nearby. The Bi's 6 bonds to O, of 2.13 to 2.59 Å, change by between −0.04 and +0.18 Å.", "At a charge of +1 it or the atoms near it can rearrange, but the best such structure that was found misses being stable by 0.08 eV where it comes nearest: it has 4 O at 1.81 to 1.86 Å, and 2 Bi atoms have moved 0.7 to 0.9 Å away from it.", "These energies put the crystal 53 meV per atom above its competing phases of other formulas, so it is taken as level with them, which narrows the chemical potentials' range or fixes them. From its element at 0 K, whatever else that would form, it costs 5.17 eV less.", "The following capture's numbers are only for information, and aren't settled, since the energy of one of its two charges isn't. At a charge of +2 the defect can capture a hole from the valence-band top, which frees 3.37 eV. The atoms then move, by 3.2 amu^½ Å in mass-weighted distance, and give 1.05 eV to phonons, so the emission peaks at 2.31 eV. Of that relaxation, 0.30 eV is the correction for the cell's size, mostly for the ions' polarisation beyond it. The motion and its forces are only those within the cell. By the forces that set off that motion, the phonons' mean energy is 56 meV, and so the Huang–Rhys factor is 19. That makes the band 0.57 eV wide at half its height in the cold, and 0.64 eV at 300 K. The two states' parabolas cross 1.3 eV up, which is the classical barrier to capture without light. Any error in HSE06's gap passes into these energies.", "At a charge of −1 at least one starting structure didn't settle, or rearranged the whole cell, and is left out.", "At a charge of +2 the electron is loosely trapped. In our tests such ones came out up to 1.1 eV deeper than in HSE06, so that charge's energy and levels aren't settled. Whether a charge more negative than +2 is stable isn't known, since that turns on an energy that this method can't give.", "These numbers aren't settled, and are only for information. With the Fermi level at the valence-band top, the formation energy came out at 0.99 eV at a charge of +2, 4.76 eV at +1, 8.36 eV at 0 and 12.60 eV at −1. A localised carrier's energy is from an orbital of the distorted cell without it, and moves with its band edge from r²SCAN to HSE06. Counted from the valence-band top, the runs put the level (+3/+2) at 3.37 eV and the level (+2/0) at 3.68 eV.", "O₂ is taken as no richer than at 1000 K and 1 bar, and all else is at 0 K. With the Fermi level less than 0.79 eV above the valence-band top its energy is below zero, so it would form until it had pushed the Fermi level back. No growth is in equilibrium with so unstable a crystal. Its own atoms' chemical potentials are on average 0.05 eV higher than those that are used, and one element's may be several times that, which would shift the formation energies, but not the levels.", "The remaining notes are on the crystal's structure and ground state.", "Another structure of this formula, one built by analogy with a form of BiGaO₃, in space group Pcca, lies 7 meV per atom below the crystal.", "Without spin–orbit coupling, a wide gap in r²SCAN of an oxide of Bi is typically within about 10% of the measured edge of absorption."]}, "run_times": {"this_property": ["Our DFT code, r²SCAN single point (10 atoms, 108 k-points): 6 s on 4 vCPUs (AMD EPYC).", "Our DFT code, HSE06 single point with band energies (10 atoms, 4×4×4 k-mesh, bands at 1 k-point): 13 s on 16 vCPUs (AMD EPYC).", "Our DFT code, r²SCAN single point with band energies (10 atoms, 196 k-points, bands at 4 k-points): 8 s on 4 vCPUs (AMD EPYC).", "Our DFT code, r²SCAN DFPT Γ-point phonons, permittivity and Born charges with their ground state (10 atoms, 108 k-points, further k-points of its own for the field's response): 13 s on 16 vCPUs (AMD EPYC).", "pydefect, finite-size charge corrections, 19 runs: 2 to 3 s each on 4 vCPUs, summing to 46 s.", "Its runs, timed or not, include those on the perfect crystal, and any on an element, but not those behind its hull of competing phases."]}}